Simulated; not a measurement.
{"formula": "Rb2AgBi", "space_group": "Cmcm", "property": "orbital make-up of the electronic states", "method": {"name": "r²SCAN+rVV10, with Löwdin's projections of the states", "program": "our DFT code", "known_error": "In our tests on 61 crystals, our DFT code and VASP agreed within 0.05 eV on a centre and 1 point on a share nine times in ten, but another choice of orbitals often changes a share by 10 to 60% of itself, and typically moves a centre by 0.1 eV, or by 0.3 for an early metal's d and 0.7 for a metal's p."}, "notes": ["Our DFT code projects the states on free atoms' orbitals, made orthogonal by Löwdin's method, and our own script averages over energy, so counts and shares are approximate.", "A shell's centre is the mean energy of the middle 80% of its filled states, over all its element's atoms, and its marks are the means around their 10% and 90% points. Its count includes its share of the bonds, so a formally empty shell has one too.", "Energies are from the valence-band top, and states are counted down to −12 eV, or −17 for Rb 4p, Bi 6s and Bi 6p. A shell may have gaps between its marks, so its centre is a mean and needn't be a level. Weight in a distant band can pull a mark far out, and the centre too.", "The shares of the highest filled and the lowest empty state are means over any states that are degenerate with them. Those within 0.3 eV can differ, since a flatter band nearby can outweigh that state.", "These states are calculated without spin–orbit coupling, which would split Bi 6p and Rb 4p.", "The remaining notes are on the crystal's structure and ground state.", "The gap in r²SCAN+rVV10 is typically 20 to 30% too narrow, by our tests.", "With spin–orbit coupling a gap in r²SCAN+rVV10 is usually too narrow, so it needn't be nearer the real one than the gap without."], "caution": "Some of these results are doubtful; see the notes after them.", "structure": {"cell": {"a": 11.047, "b": 8.486, "c": 6.56}, "sites": [["Rb", "8g", 0.1706, 0.3453, 0.25], ["Ag", "4a", 0, 0, 0], ["Bi", "4c", 0, 0.7367, 0.25]], "relaxed_in": "r²SCAN+rVV10", "starting_structure": "a calculated one, made by putting other elements into a structure from the Materials Project or the Crystallography Open Database and relaxing it with the learned potential PET-OMat"}, "values": {"filled_shells": {"Rb 4p": {"electrons_per_atom": 6.0, "centre_eV": -12.0, "lower_mark_eV": -12.2, "upper_mark_eV": -11.8}, "Ag 4d": {"electrons_per_atom": 9.9, "centre_eV": -3.8, "lower_mark_eV": -4.1, "upper_mark_eV": -3.4}, "Bi 6s": {"electrons_per_atom": 1.8, "centre_eV": -9.63, "lower_mark_eV": -10.0, "upper_mark_eV": -8.0}, "Bi 6p": {"electrons_per_atom": 4.5, "centre_eV": -0.77, "lower_mark_eV": -3.0, "upper_mark_eV": -0.1}}, "shares_within_0.3_eV_of_the_valence_band_top_percent": {"Bi 6p": 84, "Ag 4d": 5, "the rest": 11}, "shares_within_0.3_eV_of_the_conduction_band_bottom_percent": {"Bi 6s": 18, "Bi 6p": 17, "Ag 4d": 5, "the rest": 59}, "shares_of_the_highest_filled_state_percent": {"Bi 6p": 86, "Ag 4d": 5, "the rest": 9}, "shares_of_the_lowest_empty_state_percent": {"Bi 6s": 21, "Bi 6p": 11, "Ag 4d": 7, "the rest": 61}}, "ground_state": {"method": "r²SCAN+rVV10", "program": "our DFT code", "energy_above_hull_meV_per_atom": 0, "magnetic_order": "none"}, "notes_on_the_results": {"notes": ["The highest energy at which Rb 4p holds most of the states is −11.75 eV, and the next band begins 1.75 eV above that.", "The rest of the states lies in shells that aren't named, such as most elements' outer s, or in no orbital, as between the atoms. At the conduction-band bottom it is so large that the named shells are a poor description. Most metals' empty p shells aren't projected on, so their neighbours' counts and shares take in part of that weight."]}, "run_times": {"this_property": ["Our DFT code, r²SCAN+rVV10 single point with density of states (8 atoms, 4×4×4 k-mesh, 9×9×9 k-mesh for the density of states): 30 s on 16 vCPUs (Intel Xeon)."]}}